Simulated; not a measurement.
{"formula": "Ta3SBr7", "space_group": "Cm", "property": "point defect", "of": {"defect": "O on Br's site", "site": ["Br", "4b", 0.1819, 0.2534, 0.2686]}, "method": {"name": "r²SCAN+rVV10 supercell at one k-point, searched from several starting structures in PBEsol, corrected for its size, and set against HSE06's band edges", "program": "VASP 6.6.1, with our DFT code for the band edges and the permittivity, and pydefect 0.10.1 for the correction", "known_error": "Twenty-four acceptors' levels were 0.26 eV from measured ones on average, and mostly too deep; formation energies were 0.5 eV off for Schottky and Frenkel pairs, nearly all in halides, and a like calculation of neutral oxygen vacancies was 0.8 eV off."}, "notes": ["Charges from +1 to −1 were calculated, in a supercell of 55 atoms whose images lie 11.3 Å apart. There, at one mean-value k-point, away from Γ, VASP relaxed ten defect structures with PBEsol, and then, with r²SCAN+rVV10, the best at each charge that the defect held. A relaxation stops, often at its first step in the second functional, once it is predicted to gain under 4 meV more in the first or 8 meV in the second, and that gain is counted. One that runs out of steps may have up to 50 meV left. The size correction (after Kumagai and Oba) uses a static permittivity of 4.7 to 8.7 by axis. Of three sites it is on the one that is lowest at a charge of −1, by 0.02 and 0.67 eV in PBEsol. Its other charges were started only there, and on another site its levels may differ. Of the five sites that Br has, only three were calculated.", "Br₂ and O₂ are taken as no richer than at 1000 K and 1 bar, and all else is at 0 K.", "Only the nearest neighbours are listed, so longer bonds may be left out."], "caution": "The crystal's structure or ground state is in some doubt; see the notes after the results.", "structure": {"cell": {"a": 12.271, "b": 7.081, "c": 8.775, "beta": 133.88}, "sites": [["Ta", "2a", 0, 0, 0], ["Ta", "4b", 0.2015, 0.2007, 0.0014], ["S", "2a", -0.0016, 0, 0.7253], ["Br", "2a", 0.4367, 0, 0.2709], ["Br", "2a", 0.5209, 0, 0.7766], ["Br", "2a", 0.91, 0, 0.2203], ["Br", "4b", 0.1819, 0.2534, 0.2686], ["Br", "4b", 0.2736, 0.2463, 0.7758]], "relaxed_in": "r²SCAN+rVV10", "starting_structure": "a calculated one from the Materials Project"}, "values": {"host_band_gap_eV": 1.58, "stable_charges": [1, 0, -1], "transition_levels": [{"charges": "+1/0", "above_valence_band_eV": 0.35, "below_conduction_band_eV": 1.23}, {"charges": "0/-1", "above_valence_band_eV": 1.25, "below_conduction_band_eV": 0.33}], "formation_energy_with_fermi_level_at_valence_band_top_eV": {"+1": 0.39, "0": 0.74, "-1": 2.0}, "formation_energy_with_fermi_level_in_mid_gap_eV": 0.74, "growth_for_these_energies": {"favours_the_defect": "most", "chemical_potentials_from_elements_at_0_K_eV": {"O": -4.17, "Br": -1.25}, "in_equilibrium_with": ["solid Ta₂O₅ (structure by analogy)", "solid Ta₅S₈ (structure by analogy)", "solid TaOBr₂ (structure by analogy)"]}, "unpaired_electrons": {"+1": 0, "0": 1, "-1": 0}, "capture_of_a_carrier": {"charge_before": -1, "captures": "hole", "zero_phonon_line_eV": 1.25, "relaxation_energy_eV": 0.29, "mean_phonon_energy_meV": 39, "huang_rhys_factor": 7.3, "classical_barrier_to_nonradiative_capture_eV": 0.81, "emission_peak_if_radiative_eV": 0.97, "emission_width_at_300_K_eV": 0.31}}, "ground_state": {"method": "r²SCAN+rVV10", "program": "our DFT code", "energy_above_hull_meV_per_atom": 0, "magnetic_order": "none"}, "notes_on_the_results": {"notes": ["Aligned by the mean electrostatic potential, HSE06's valence-band top lies 0.31 eV below r²SCAN+rVV10's, and its conduction-band bottom 0.28 eV above r²SCAN+rVV10's, whose gap is 0.99 eV with the supercell's settings. These values leave out spin–orbit coupling, which hardly changes the ground state's gap. Unless it is said below, a deep level stays put while those edges move, so its depth changes by that edge's shift.", "At a charge of −1, it has 2 Ta at 1.95 Å, where Br had 2 Ta at 2.54 Å, and lies 0.8 Å off the site. At a charge of 0, with one unpaired electron and 85% of the atoms' spin on three Ta, it has 2 Ta at 1.94 Å, where Br had 2 Ta at 2.54 Å, and lies 0.9 Å off the site. At a charge of +1, it has 2 Ta at 1.92 Å, where Br had 2 Ta at 2.54 Å, and lies 0.9 Å off the site.", "At a charge of −1 the defect can capture a hole from the valence-band top, which frees 1.25 eV. The atoms then move, by 1.8 amu^½ Å in mass-weighted distance, and give 0.29 eV to phonons, so the emission peaks at 0.97 eV. Of that relaxation, 0.05 eV is the correction for the cell's size, mostly for the ions' polarisation beyond it. The motion and its forces are only those within the cell. By the forces that set off that motion, the phonons' mean energy is 39 meV, and so the Huang–Rhys factor is 7.3. That makes the band 0.25 eV wide at half its height in the cold, and 0.31 eV at 300 K. The two states' parabolas cross 0.81 eV up, which is the classical barrier to capture without light. Any error in HSE06's gap passes into these energies. Stiff modes rule the phonons' mean energy, so the Huang–Rhys factor is a lower bound. In our tests in GaN, this method's emission peaks were 0.15 to 0.9 eV too low.", "The remaining notes are on the crystal's structure and ground state.", "At its size, the gap in r²SCAN+rVV10 is typically 20 to 40% too narrow, by our tests, and can be under half the real one."]}, "run_times": {"this_property": ["Our DFT code, r²SCAN single point, 2 runs (11 atoms): 7 s (32 k-points) and 19 s (162 k-points) on 4 vCPUs (AMD EPYC).", "Our DFT code, r²SCAN single point with band energies (11 atoms, 32 k-points, bands at 77 k-points): 11 s on 16 vCPUs (AMD EPYC).", "Our DFT code, r²SCAN single point with band energies, 2 runs (11 atoms, 32 k-points): 10 s (bands at 15 k-points) and 14 s (bands at 31 k-points) on 4 vCPUs (AMD EPYC).", "Our DFT code, HSE06 single point with band energies (11 atoms, 4×4×4 k-mesh, bands at 3 k-points): 2.9 min on 16 vCPUs (Intel Xeon).", "Our DFT code, r²SCAN single point with band energies (11 atoms, 4×4×4 k-mesh, bands at 4 k-points): 16 s on 4 vCPUs (Intel Xeon).", "Our DFT code, r²SCAN DFPT Γ-point phonons, permittivity and Born charges with their ground state (11 atoms, 100 k-points, further k-points of its own for the field's response): 1.9 min on 16 vCPUs (Intel Xeon).", "pydefect, finite-size charge corrections, 11 runs: 2 to 4 s each on 4 vCPUs, summing to 29 s.", "Its runs, timed or not, include those on the perfect crystal, and any on an element, but not those behind its hull of competing phases."]}}